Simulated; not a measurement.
{"formula": "CaPt", "space_group": "P6_3/mmc", "property": "relaxed structure and formation energy", "method": {"name": "r²SCAN", "program": "our DFT code", "known_error": "On alloys and other crystals with few anions or none in our tests, it missed measured formation enthalpies by 0.05 eV per atom and volumes by 1.5% on average. Its competing phases and elements may have used any of our builds. Put on one zero, their energies agreed within 0.13 meV per atom in nine of ten, but about one magnetic run in fifty ended in another state."}, "notes": ["A learned potential took the relaxation's first steps, and DFT finished it. No distortion of lower symmetry was looked for, except any that an order of spins or orbitals brings, so the crystal may be unstable against one.", "The values with spin–orbit coupling rest on a further run, with no atom moved. All the others leave it out. In our tests on six compounds, our DFT code and VASP differed by 0.01 eV per atom on average in the coupling's effect on the formation energy.", "The hull is built from a list of measured and predicted phases of these elements, in the same method. Most of those were relaxed by a learned potential and then loosely by DFT, which in a few left the potential's cell as it was.", "In our tests the cohesive energies of 22 transition metals missed by 0.4 eV per atom on average, and a compound carries its elements' errors in proportion.", "The states at the Fermi level are averaged over about 0.1 eV.", "The formation energy is relative to fcc Ca and fcc Pt."], "caution": "Some of these results are doubtful; see the notes after them.", "values": {"formation_energy_eV_per_atom": -0.971, "energy_above_hull_meV_per_atom": 0, "cohesive_energy_eV_per_atom": 4.85, "band_gap_eV": 0.0, "states_at_fermi_level_per_eV_per_atom": 0.31, "unenhanced_sommerfeld_coefficient_mJ_per_K2_per_mol_of_atoms": 0.73, "density_g_per_cm3": 8.11, "volume_Å3_per_atom": 24.07, "magnetic_order": "none", "formation_energy_with_spin_orbit_eV_per_atom": -0.914, "band_gap_with_spin_orbit_eV": 0.0, "states_at_fermi_level_with_spin_orbit_per_eV_per_atom": 0.34, "dimensions_of_bonding": 3, "is_polar": false, "nearest_neighbours_Å": {"Pt–Pt": 2.69, "Ca–Pt": 2.95}, "neighbours": {"Ca": "6 Pt at 2.95 Å and 6 Ca at 3.76 Å", "Pt": "2 Pt at 2.69 Å and 6 Ca at 2.95 Å"}, "lowest_mixture_of_other_formulas": [{"formula": "Ca5Pt4", "space_group": "Pnma", "share_of_atoms": 0.643, "formation_energy_eV_per_atom": -0.939, "structure_is_by_analogy": true}, {"formula": "Ca2Pt3", "space_group": "Immm", "share_of_atoms": 0.357, "formation_energy_eV_per_atom": -1.006, "structure_is_from": "Alexandria"}], "energy_above_that_mixture_meV_per_atom": -8}, "structure": {"cell": {"a": 4.543, "c": 5.387}, "sites": [["Ca", "2c", "1/3", "2/3", 0.25], ["Pt", "2a", 0, 0, 0]], "relaxed_in": "r²SCAN", "before_relaxation": {"source": "a calculated one from the Open Quantum Materials Database", "space_group": "P6_3/mmc", "cell": {"a": 4.559, "c": 5.422}, "sites": [["Ca", "2c", "1/3", "2/3", 0.25], ["Pt", "2a", 0, 0, 0]]}}, "notes_on_the_results": {"notes": ["Learned potentials relaxed some other structures of this formula and put them higher, and DFT didn't calculate them, so one may still be lower. The nearest are in space groups Pnma and Pm-3m, and are estimated to lie about 35 and 55 meV per atom higher.", "The relaxed crystal is itself among the listed phases, one built by analogy with a form of BaPt.", "No lower state came from starting with parallel spins."]}, "run_times": {"relaxation_and_ground_state": ["The learned potential PET-MAD, first guess at the structure, which DFT may not use (4 atoms): 11 s on 4 vCPUs (AMD EPYC).", "Our DFT code, r²SCAN single point (4 atoms, 100 k-points, spin-polarised): 7 s on 4 vCPUs (AMD EPYC).", "Our DFT code, r²SCAN relaxation (4 atoms, 567 k-points, 6 steps): 13 s on 4 vCPUs (Intel Xeon).", "Our DFT code, r²SCAN single point, 3 runs (4 atoms, 448 k-points, light settings): from 5 s to 8 s (spin-polarised) on 4 vCPUs (AMD EPYC), summing to 21 s.", "Our DFT code, r²SCAN relaxation (4 atoms, 2,925 k-points, 5 steps): 10 s on 16 vCPUs (AMD EPYC).", "Our DFT code, r²SCAN single point with band energies (4 atoms, 648 k-points, bands at 201 k-points): 9 s on 4 vCPUs (AMD EPYC).", "Our DFT code, r²SCAN single point with density of states (4 atoms, 1,859 k-points): 14 s on 4 vCPUs (AMD EPYC).", "Our DFT code, r²SCAN+SOC single point with density of states (4 atoms, 1,859 k-points): 17 s on 16 vCPUs (AMD EPYC).", "Together these used 12 vCPU-minutes."]}}